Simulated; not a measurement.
{"formula": "InGa2Te4", "space_group": "I-42m", "property": "optical response and colour of a metal", "method": {"name": "r²SCAN+rVV10", "program": "dft", "known_error": "In our tests on 21 metals, its reflectance near 633 nm missed the measured one by 4 percentage points in the median, but by 19 to 28 in copper, TiN and AuAl₂, and in an earlier test by 38 in VN."}, "notes": ["The spectrum is that of independent particles, without local fields or spin–orbit coupling. The free electrons' damping isn't calculated, but taken as 0.1 eV. The transitions between bands are smeared by 0.1 eV, and their lifetimes, which would smooth peaks and dips, are left out.", "A reflectance is a flat surface's at normal incidence, and the colour is that of its mirror reflection in daylight. They and ε are means over polarisations. The film is free-standing and has that mean ε, and the sunlight is AM1.5G. The sphere is far smaller than the wavelength, and a value for a range is a mean over photon energy.", "The lowest plasmon is taken as the first energy at which ε₁ rises through zero with an ε₂ under 2, or under 5 if that zero is sharp. The strongest peak of energy loss can lie far higher. Over 8 eV ε₁ often grazes zero, so the plasmon can be many eV wide, and another zero could have counted. Its energy hasn't been tested against measurement."], "structure": {"cell": {"a": 6.326, "c": 11.462}, "sites": [["In", "2a", 0, 0, 0], ["Ga", "4d", 0, 0.5, 0.25], ["Te", "8i", 0.2249, 0.2249, 0.3801]], "relaxed_in": "r²SCAN+rVV10", "starting_structure": "a calculated one from the Alexandria database"}, "values": {"unscreened_plasma_energy_of_free_electrons_eV": 3.01, "least_unscreened_plasma_energy_over_polarisations_eV": 1.69, "polarisation_of_plasmon_and_onset": "across c", "lowest_plasmon_eV": 14.84, "interband_onset_eV": null, "reflectance_percent": {"450 nm": 38, "550 nm": 33, "633 nm": 27, "650 nm": 26}, "permittivity_at_633_nm": {"ε1": 10, "ε2": 1.9}, "interband_ε2": {"0.5 eV": 3.8, "0.75 eV": 5.6, "1 eV": 3.1, "1.25 eV": 5.1, "1.5 eV": 1.8, "2 eV": 2.1, "3 eV": 9.4, "5 eV": 11}, "colour_CIELAB": {"L*": 64, "a*": -3, "b*": -7, "C*": 8}, "sunlight_absorbed_by_an_opaque_piece_percent": 68, "daylight_through_a_10_nm_film_percent": 53, "width_of_hyperbolic_range_eV": 0.03, "absorption_of_a_small_sphere_in_water_um2_per_um3": {"400 to 700 nm": 7.3, "700 to 1350 nm": 8.9}, "mean_interband_ε2_from_800_to_2500_nm": 4.0}, "ground_state": {"method": "r²SCAN+rVV10", "program": "dft", "energy_above_hull_meV_per_atom": 105, "magnetic_order": "none"}, "notes_on_the_results": {"notes": ["The free electrons' plasma energy is 3.01 eV (3.5 across c and 1.7 along c). The plasmon is given for light polarised across c, where the crystal conducts best. That polarisation's ε₁ first rises through zero at 1.04 eV, but with an ε₂ of 3.7 that is too damped to count as a plasmon. With such a loss a zero counts only if its width is under a fifth of its energy, and this one's width is 0.21 eV, which depends on the assumed damping. The lowest zero that is sharp, or has little loss, is the plasmon at 14.84 eV.", "Up to 8 eV, the mean ε₂ of the transitions between bands has local peaks of 5.4 at 1.3 eV, 12 at 2.8 eV and 12 at 4.4 eV. For light polarised across c, the ε₂ of the transitions between bands is already over 1 at 0.3 eV, the lowest energy that is looked at, so no onset is given. A clear window, in which it stays under 1 just above the plasmon, is looked for only where the plasmon lies under 5 eV.", "At 633 nm, depending on the polarisation, it reflects 26% across c and 30% along c, a contrast of 4 points.", "Between 0.5 and 5 eV, a small sphere of it in water absorbs with its most prominent peak at 0.97 eV, where its cross-section for each volume is 20 μm² per μm³ and ε is −2.9 + 3.8i for the polarisation that absorbs most. By 5 eV that cross-section has risen further, to 44. The sphere's plasmon needs ε₁ near −3.5 and a small ε₂.", "From 5.20 eV to 5.99 eV, ε₁ is negative for one polarisation and positive for another, and that is the widest of several such stretches. But to count as hyperbolic it has to be larger in size than ε₂ in both, and no such range is 0.05 eV wide. Within that stretch it comes nearest at 5.84 eV, where ε is −3.5 + 7.0i across c and 1.1 + 8.2i along c."]}, "run_times": {"this_property": ["r²SCAN+rVV10 single point with independent-particle optics (7 atoms, 245 k-points, 114 bands, k·p interpolation between the k-points): 64 s on 4 vCPUs (Intel Xeon)."]}}